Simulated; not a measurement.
{"formula": "Sc2NiZn", "space_group": "P4/mmm", "property": "orbital make-up of the electronic states", "method": {"name": "r²SCAN, with Löwdin's projections of the states", "program": "our DFT code", "known_error": "In our tests on 61 crystals, our DFT code and VASP agreed within 0.05 eV on a centre and 1 point on a share nine times in ten, but another choice of orbitals often changes a share by 10 to 60% of itself, and typically moves a centre by 0.1 eV, or by 0.3 for an early metal's d and 0.7 for a metal's p."}, "notes": ["Our DFT code projects the states on free atoms' orbitals, made orthogonal by Löwdin's method, and our own script averages over energy, so counts and shares are approximate.", "A shell's centre is the mean energy of the middle 80% of its filled states, over all its element's atoms, and its marks are the means around their 10% and 90% points. Its count includes its share of the bonds, so a formally empty shell has one too.", "In our tests against measurement (in arXiv:1505.05245 and arXiv:2007.11150), r²SCAN put the d states of Zn and Cd 1.6 to 3.2 eV too high.", "Energies are from the Fermi level, and states are counted down to −12 eV, or −17 for Sc 3d and Zn 3d. A shell may have gaps between its marks, so its centre is a mean and needn't be a level. Weight in a distant band can pull a mark far out, and the centre too.", "Densities of states are of both spins, and are converged to about 5%, except beside narrow peaks and in dips. Those at the Fermi level are averaged over about 0.1 eV, so beside a steep edge they take in its tail.", "The rest of the states lies in shells that aren't named, such as most elements' outer s, or in no orbital, as between the atoms. Most metals' empty p shells aren't projected on, so their neighbours' counts and shares take in part of that weight.", "The d shell of Sc is wide enough to take in part of the neighbours' states, so its weight in the filled states and at the Fermi level can be too high."], "caution": "The crystal's structure or ground state is in some doubt; see the notes after the results.", "values": {"filled_shells": {"Sc 3d": {"electrons_per_atom": 2.0, "centre_eV": -1.86, "lower_mark_eV": -4.1, "upper_mark_eV": -0.3}, "Ni 3d": {"electrons_per_atom": 8.9, "centre_eV": -2.12, "lower_mark_eV": -2.7, "upper_mark_eV": -1.2}, "Zn 3d": {"electrons_per_atom": 9.9, "centre_eV": -7.22, "lower_mark_eV": -7.4, "upper_mark_eV": -7.1}}, "states_at_the_fermi_level_per_eV_per_atom": 0.58, "mean_states_per_eV_per_atom_in_ranges_from_the_fermi_level": {"−1.5 to 0 eV": 0.67, "−0.3 to 0 eV": 0.64, "0 to 0.3 eV": 0.57, "0 to 1.5 eV": 0.83}, "shares_at_the_fermi_level_percent": {"Sc 3d": 55, "Ni 3d": 17, "Zn 3d": 1, "the rest": 27}, "states_at_the_fermi_level_per_eV_per_atom_of_its_element": {"Sc 3d": 0.65, "Ni 3d": 0.4, "Zn 3d": 0.013}}, "structure": {"cell": {"a": 3.214, "c": 6.588}, "sites": [["Sc", "2g", 0, 0, 0.2324], ["Ni", "1c", 0.5, 0.5, 0], ["Zn", "1d", 0.5, 0.5, 0.5]], "relaxed_in": "r²SCAN", "starting_structure": "a calculated one from the Alexandria database"}, "ground_state": {"method": "r²SCAN", "program": "our DFT code", "energy_above_hull_meV_per_atom": 0, "magnetic_order": "none"}, "notes_on_the_results": {"notes": ["Within 1.5 eV of the Fermi level the density of states, per eV and atom and averaged over about 0.1 eV, is highest (1.59) at +0.90 eV. It stays above half of that from +0.48 to +1.08 eV. Within 1.5 eV of the Fermi level it is lowest (0.39) at +1.20 eV.", "The remaining notes are on the crystal's structure and ground state.", "Learned potentials relaxed some other structures of this formula and put them higher, and DFT didn't calculate them, so one may still be lower."]}, "run_times": {"this_property": ["Our DFT code, r²SCAN single point with density of states (4 atoms, 726 k-points, 4,000-point k-mesh for the density of states): 18 s on 4 vCPUs (AMD EPYC)."]}}